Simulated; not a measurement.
{"series": "A free film of a compound in the phase rutile (P4₂/mnm) with (001) faces, 10 layers of cations thick, in a 2×2 cell, at its crystal's own lattice, with 4 × (H2O taken up) on each face of the cell", "what_changes": "the compound", "about": "These values are gathered from the members' own records, and the series may have further members that aren't given here. A pair of members is compared in the methods that have both. The methods disagree on it if two put it in opposite orders, each by more than any stated margin, and it's otherwise too close to tell if one is within that margin. Signs are counted likewise. A percentage is null where the mean size is within the margin. Agreement between methods doesn't show that they're right.", "quantities": [{"quantity": "the mean surface energy of its two faces, against free H2O at 0 K, in J/m²", "methods_and_checks": ["Single points, in VASP unless another code is named, on r²SCAN+rVV10 structures that the learned potential PET-MAD searched, at 0 K with static nuclei. One-shot HSE06 is HSE06's energy and levels on r²SCAN+rVV10's orbitals, without self-consistency. r²SCAN+rVV10's adsorption energies of water, with no vibrations, against 10 heats measured on oxides' powders: 39% off on average (our mark is 25%), and 10 are too large in size; the changes between them are 59% off (mark 50%), and 26 of 33 go the right way. This missed our marks. r²SCAN+rVV10's adsorption energies of water and ammonia, with no vibrations, against 6 from thermal desorption off single faces of TiO2 and MgO: 24% off on average (our mark is 25%), and 5 are too large in size; the changes between them are 40% off (mark 50%), and 6 of 6 go the right way. This met our marks. r²SCAN+rVV10's surface energies with water, against 7 measured on powders: 62% off on average (our mark is 25%), and 0 are too large in size; the changes between them are 92% off (mark 50%), and 13 of 17 go the right way. This missed our marks. A search with twice the effort, from another seed, found a lower form, by over 0.02 J/m², in 3 of 34 films with an ending or moved ions that keep their phase. The largest gain was 0.09 J/m², or 8% of their mean surface energy. The records give the forms so found, but a film with no such start may have missed as much."], "members": [{"member": "TiO2", "r²SCAN+rVV10": 0.469, "r²SCAN": 0.348, "PBEsol": 0.286, "LDA": 0.233, "one-shot HSE06": 0.326}, {"member": "GeO2", "r²SCAN+rVV10": 0.651, "r²SCAN": 0.506, "PBEsol": 0.452, "LDA": 0.432, "one-shot HSE06": 0.48}], "agreement": {"margin": 0.02, "all methods": {"on_each_member's_sign": {"agree": 2, "disagree": 0}, "on_each_pair's_order": {"agree": 1, "disagree": 0}}, "r²SCAN against r²SCAN+rVV10": {"on_each_member's_sign": {"agree": 2, "disagree": 0}, "on_each_pair's_order": {"agree": 1, "disagree": 0}, "mean_difference": -0.133, "mean_absolute_difference_as_percent_of_the_mean_size": 23.8, "mean_absolute_difference_in_changes_between_members_as_percent_of_their_mean_size": 13.2}, "PBEsol against r²SCAN+rVV10": {"on_each_member's_sign": {"agree": 2, "disagree": 0}, "on_each_pair's_order": {"agree": 1, "disagree": 0}, "mean_difference": -0.191, "mean_absolute_difference_as_percent_of_the_mean_size": 34.1, "mean_absolute_difference_in_changes_between_members_as_percent_of_their_mean_size": 8.8}, "LDA against r²SCAN+rVV10": {"on_each_member's_sign": {"agree": 2, "disagree": 0}, "on_each_pair's_order": {"agree": 1, "disagree": 0}, "mean_difference": -0.227, "mean_absolute_difference_as_percent_of_the_mean_size": 40.6, "mean_absolute_difference_in_changes_between_members_as_percent_of_their_mean_size": 9.3}, "one-shot HSE06 against r²SCAN+rVV10": {"on_each_member's_sign": {"agree": 2, "disagree": 0}, "on_each_pair's_order": {"agree": 1, "disagree": 0}, "mean_difference": -0.157, "mean_absolute_difference_as_percent_of_the_mean_size": 28.0, "mean_absolute_difference_in_changes_between_members_as_percent_of_their_mean_size": 15.4}}}, {"quantity": "the film's energy over the compound's usual crystal, against free H2O at 0 K, in meV per cation", "methods_and_checks": ["Single points, in VASP unless another code is named, on r²SCAN+rVV10 structures that the learned potential PET-MAD searched, at 0 K with static nuclei. One-shot HSE06 is HSE06's energy and levels on r²SCAN+rVV10's orbitals, without self-consistency. r²SCAN+rVV10's adsorption energies of water, with no vibrations, against 10 heats measured on oxides' powders: 39% off on average (our mark is 25%), and 10 are too large in size; the changes between them are 59% off (mark 50%), and 26 of 33 go the right way. This missed our marks. r²SCAN+rVV10's adsorption energies of water and ammonia, with no vibrations, against 6 from thermal desorption off single faces of TiO2 and MgO: 24% off on average (our mark is 25%), and 5 are too large in size; the changes between them are 40% off (mark 50%), and 6 of 6 go the right way. This met our marks. r²SCAN+rVV10's surface energies with water, against 7 measured on powders: 62% off on average (our mark is 25%), and 0 are too large in size; the changes between them are 92% off (mark 50%), and 13 of 17 go the right way. This missed our marks. A search with twice the effort, from another seed, found a lower form, by over 0.02 J/m², in 3 of 34 films with an ending or moved ions that keep their phase. The largest gain was 0.09 J/m², or 8% of their mean surface energy. The records give the forms so found, but a film with no such start may have missed as much."], "members": [{"member": "TiO2", "r²SCAN+rVV10": 123.1, "r²SCAN": 91.3, "PBEsol": 74.9, "LDA": 61.2, "one-shot HSE06": 85.6}, {"member": "GeO2", "r²SCAN+rVV10": 157.7, "r²SCAN": 122.4, "PBEsol": 109.4, "LDA": 104.6, "one-shot HSE06": 116.1}], "agreement": {"margin": 3.0, "all methods": {"on_each_member's_sign": {"agree": 2, "disagree": 0}, "on_each_pair's_order": {"agree": 1, "disagree": 0}}, "r²SCAN against r²SCAN+rVV10": {"on_each_member's_sign": {"agree": 2, "disagree": 0}, "on_each_pair's_order": {"agree": 1, "disagree": 0}, "mean_difference": -33.5, "mean_absolute_difference_as_percent_of_the_mean_size": 23.9, "mean_absolute_difference_in_changes_between_members_as_percent_of_their_mean_size": 10.1}, "PBEsol against r²SCAN+rVV10": {"on_each_member's_sign": {"agree": 2, "disagree": 0}, "on_each_pair's_order": {"agree": 1, "disagree": 0}, "mean_difference": -48.2, "mean_absolute_difference_as_percent_of_the_mean_size": 34.4, "mean_absolute_difference_in_changes_between_members_as_percent_of_their_mean_size": 0.3}, "LDA against r²SCAN+rVV10": {"on_each_member's_sign": {"agree": 2, "disagree": 0}, "on_each_pair's_order": {"agree": 1, "disagree": 0}, "mean_difference": -57.5, "mean_absolute_difference_as_percent_of_the_mean_size": 41.0, "mean_absolute_difference_in_changes_between_members_as_percent_of_their_mean_size": 25.4}, "one-shot HSE06 against r²SCAN+rVV10": {"on_each_member's_sign": {"agree": 2, "disagree": 0}, "on_each_pair's_order": {"agree": 1, "disagree": 0}, "mean_difference": -39.5, "mean_absolute_difference_as_percent_of_the_mean_size": 28.2, "mean_absolute_difference_in_changes_between_members_as_percent_of_their_mean_size": 11.8}}}, {"quantity": "the film's gap, in eV", "methods_and_checks": ["Single points, in VASP unless another code is named, on r²SCAN+rVV10 structures that the learned potential PET-MAD searched, at 0 K with static nuclei. One-shot HSE06 is HSE06's energy and levels on r²SCAN+rVV10's orbitals, without self-consistency. The crystals' ionisation energies in HSE06, one-shot or self-consistent, against 9 from photoemission on oxides and GaN: 7% off on average (our mark is 10%), and 3 are too large in size; the changes between them are 71% off (mark 50%), and 24 of 27 go the right way. This missed our marks. A search with twice the effort, from another seed, found a lower form, by over 0.02 J/m², in 3 of 34 films with an ending or moved ions that keep their phase. The largest gain was 0.09 J/m², or 8% of their mean surface energy. The records give the forms so found, but a film with no such start may have missed as much. With hydrogen on the faces, the levels depend on which of several nearly tied arrangements is lowest. In 33 of our first 94 watered films with several forms, those within 0.1 eV of each other differed by over 0.5 eV in the vacuum's step, and by up to 1.9 eV, or 30% of an ionisation energy. One-shot gaps are wider than self-consistent ones by 10% in TiO2, 32% in CeO2, and within 5% of them in our other compounds that had both."], "members": [{"member": "TiO2", "r²SCAN+rVV10": 2.52, "one-shot HSE06": 4.11}, {"member": "GeO2", "r²SCAN+rVV10": 2.77, "one-shot HSE06": 3.99}], "agreement": {"margin": 0.05, "one-shot HSE06 against r²SCAN+rVV10": {"on_each_member's_sign": {"agree": 2, "disagree": 0}, "on_each_pair's_order": {"agree": 0, "disagree": 1}, "mean_difference": 1.41, "mean_absolute_difference_as_percent_of_the_mean_size": 53.1, "mean_absolute_difference_in_changes_between_members_as_percent_of_their_mean_size": 148.0}}}, {"quantity": "the crystal's ionisation energy through the film's faces, as their mean, in eV", "methods_and_checks": ["Single points, in VASP unless another code is named, on r²SCAN+rVV10 structures that the learned potential PET-MAD searched, at 0 K with static nuclei. One-shot HSE06 is HSE06's energy and levels on r²SCAN+rVV10's orbitals, without self-consistency. The crystals' ionisation energies in HSE06, one-shot or self-consistent, against 9 from photoemission on oxides and GaN: 7% off on average (our mark is 10%), and 3 are too large in size; the changes between them are 71% off (mark 50%), and 24 of 27 go the right way. This missed our marks. A search with twice the effort, from another seed, found a lower form, by over 0.02 J/m², in 3 of 34 films with an ending or moved ions that keep their phase. The largest gain was 0.09 J/m², or 8% of their mean surface energy. The records give the forms so found, but a film with no such start may have missed as much. With hydrogen on the faces, the levels depend on which of several nearly tied arrangements is lowest. In 33 of our first 94 watered films with several forms, those within 0.1 eV of each other differed by over 0.5 eV in the vacuum's step, and by up to 1.9 eV, or 30% of an ionisation energy. One-shot gaps are wider than self-consistent ones by 10% in TiO2, 32% in CeO2, and within 5% of them in our other compounds that had both."], "members": [{"member": "TiO2", "r²SCAN+rVV10": 6.59, "one-shot HSE06": 7.27}, {"member": "GeO2", "r²SCAN+rVV10": 6.35, "one-shot HSE06": 7.24}], "agreement": {"margin": 0.05, "one-shot HSE06 against r²SCAN+rVV10": {"on_each_member's_sign": {"agree": 2, "disagree": 0}, "on_each_pair's_order": {"agree": 0, "disagree": 0, "too_close_to_tell": 1}, "mean_difference": 0.785, "mean_absolute_difference_as_percent_of_the_mean_size": 12.1, "mean_absolute_difference_in_changes_between_members_as_percent_of_their_mean_size": 87.5}}}, {"quantity": "the energy of the change from the bare film, against free H2O at 0 K, in eV for each (H2O taken up)", "methods_and_checks": ["Single points, in VASP unless another code is named, on r²SCAN+rVV10 structures that the learned potential PET-MAD searched, at 0 K with static nuclei. One-shot HSE06 is HSE06's energy and levels on r²SCAN+rVV10's orbitals, without self-consistency. r²SCAN+rVV10's adsorption energies of water, with no vibrations, against 10 heats measured on oxides' powders: 39% off on average (our mark is 25%), and 10 are too large in size; the changes between them are 59% off (mark 50%), and 26 of 33 go the right way. This missed our marks. r²SCAN+rVV10's adsorption energies of water and ammonia, with no vibrations, against 6 from thermal desorption off single faces of TiO2 and MgO: 24% off on average (our mark is 25%), and 5 are too large in size; the changes between them are 40% off (mark 50%), and 6 of 6 go the right way. This met our marks. r²SCAN+rVV10's surface energies with water, against 7 measured on powders: 62% off on average (our mark is 25%), and 0 are too large in size; the changes between them are 92% off (mark 50%), and 13 of 17 go the right way. This missed our marks. A search with twice the effort, from another seed, found a lower form, by over 0.02 J/m², in 3 of 34 films with an ending or moved ions that keep their phase. The largest gain was 0.09 J/m², or 8% of their mean surface energy. The records give the forms so found, but a film with no such start may have missed as much."], "members": [{"member": "TiO2", "r²SCAN+rVV10": -1.574, "r²SCAN": -1.425, "PBEsol": -1.347, "LDA": -1.777, "one-shot HSE06": -1.297}, {"member": "GeO2", "r²SCAN+rVV10": -2.314, "r²SCAN": -2.175, "PBEsol": -2.062, "LDA": -2.506, "one-shot HSE06": -2.059}], "agreement": {"margin": 0.03, "all methods": {"on_each_member's_sign": {"agree": 2, "disagree": 0}, "on_each_pair's_order": {"agree": 1, "disagree": 0}}, "r²SCAN against r²SCAN+rVV10": {"on_each_member's_sign": {"agree": 2, "disagree": 0}, "on_each_pair's_order": {"agree": 1, "disagree": 0}, "mean_difference": 0.144, "mean_absolute_difference_as_percent_of_the_mean_size": 7.4, "mean_absolute_difference_in_changes_between_members_as_percent_of_their_mean_size": 1.4}, "PBEsol against r²SCAN+rVV10": {"on_each_member's_sign": {"agree": 2, "disagree": 0}, "on_each_pair's_order": {"agree": 1, "disagree": 0}, "mean_difference": 0.24, "mean_absolute_difference_as_percent_of_the_mean_size": 12.3, "mean_absolute_difference_in_changes_between_members_as_percent_of_their_mean_size": 3.4}, "LDA against r²SCAN+rVV10": {"on_each_member's_sign": {"agree": 2, "disagree": 0}, "on_each_pair's_order": {"agree": 1, "disagree": 0}, "mean_difference": -0.197, "mean_absolute_difference_as_percent_of_the_mean_size": 10.2, "mean_absolute_difference_in_changes_between_members_as_percent_of_their_mean_size": 1.5}, "one-shot HSE06 against r²SCAN+rVV10": {"on_each_member's_sign": {"agree": 2, "disagree": 0}, "on_each_pair's_order": {"agree": 1, "disagree": 0}, "mean_difference": 0.266, "mean_absolute_difference_as_percent_of_the_mean_size": 13.7, "mean_absolute_difference_in_changes_between_members_as_percent_of_their_mean_size": 3.0}}}, {"quantity": "the mean surface stress, in N/m", "methods_and_checks": ["Single points, in VASP unless another code is named, on r²SCAN+rVV10 structures that the learned potential PET-MAD searched, at 0 K with static nuclei. One-shot HSE06 is HSE06's energy and levels on r²SCAN+rVV10's orbitals, without self-consistency. It hasn't been checked against measurements. A search with twice the effort, from another seed, found a lower form, by over 0.02 J/m², in 3 of 34 films with an ending or moved ions that keep their phase. The largest gain was 0.09 J/m², or 8% of their mean surface energy. The records give the forms so found, but a film with no such start may have missed as much."], "members": [{"member": "TiO2", "r²SCAN+rVV10": -0.84}, {"member": "GeO2", "r²SCAN+rVV10": -0.93}]}]}